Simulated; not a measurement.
{"formula": "Ru2CrSn", "space_group": "Fm-3m", "property": "Mössbauer parameters", "of": {"nucleus": "99Ru"}, "method": {"name": "r²SCAN", "program": "dft", "known_error": "In our tests its isomer shifts missed 11 measured ones by 0.06 mm/s on average, of a range of 1.9."}, "notes": ["The parameters are for atoms at rest. Velocities are for the γ ray of 89.4 keV. The coupling is eQVzz, for the excited level's tabulated quadrupole moment Q of +231 mb (Stone, IAEA, INDC(NDS)-0833, 2021).", "The hyperfine field rests on the calculated magnetic order, leaves out its orbital and dipolar parts, which can be as large, and isn't given as a value. In our tests on two oxides, with parallel spins, it was 0.9 and 2.9 times the measured one.", "The isomer shift is against Ru metal, from the density at the nucleus by a straight line that is fitted to the measured shifts of 11 sites. Four of those are complex ions, which we calculated in salts of our own choice. We haven't compared this nucleus's calculated couplings with measured ones.", "Spin–orbit coupling is left out, which can move the gradients at and beside Sn. In our tests it moved some heavy elements' by next to nothing, and Bi's in Bi₂Se₃ by over half.", "The gradients are those of the magnetic state, whose order, uneven filling of the orbitals or slight distortion can give a site a gradient or an asymmetry that the structure's symmetry forbids.", "The remaining notes are on the crystal's structure and ground state.", "r²SCAN can give a metal moments that are too large, or that the real one lacks, and can choose the wrong order."], "structure": {"cell": {"a": 6.189}, "sites": [["Ru", "8c", 0.25, 0.25, 0.25], ["Cr", "4a", 0, 0, 0], ["Sn", "4b", 0.5, 0.5, 0.5]], "relaxed_in": "r²SCAN", "starting_structure": "a calculated one from the Materials Cloud three-dimensional crystals database, as copied in the data set Massive Atomic Diversity"}, "values": {"sites": {"Ru": {"isomer_shift_mm_per_s": -0.5, "quadrupole_coupling_mm_per_s": -0.03, "Vzz_1e21_V_per_m2": -0.35, "asymmetry": 0.49, "Vzz_axis": "along ⟨100⟩", "contact_hyperfine_field_T": null}}}, "ground_state": {"method": "r²SCAN", "program": "dft", "energy_above_hull_meV_per_atom": 0, "magnetic_order": "antiferromagnetic"}, "notes_on_the_results": {"notes": ["At Ru the calculation gives a contact hyperfine field of zero.", "By Löwdin's projections, Ru's d orbitals hold 7.54 electrons, and dxy + dx²−y² − (dxz + dyz)/2 − dz² is 0.00, with z along the axis of Vzz. These counts move charge from anions to cations, so they compare only between sites with like neighbours, and to about 0.03 electron. A positive imbalance makes Vzz more positive, but uneven p orbitals, which aren't counted, often outweigh it.", "The structure's symmetry would allow no gradient at Ru, but the magnetic order, or a distortion too slight to be shown, breaks that symmetry.", "The remaining notes are on the crystal's structure and ground state.", "Spin–orbit coupling takes the ground state's density of states at the Fermi level from 0.04 to 0.43 per eV per atom."]}, "run_times": {"this_property": ["r²SCAN single point with electric field gradients, 2 runs (16 atoms, spin-polarised): 21 s (392 k-points) and 30 s (864 k-points) on 16 vCPUs (AMD EPYC).", "r²SCAN single point (16 atoms, 1,024 k-points, spin-polarised): 43 s on 16 vCPUs (AMD EPYC).", "Together these used 25 vCPU-minutes."]}}